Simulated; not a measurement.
{"formula": "Ga2GeSe", "space_group": "I-42d", "property": "point defect", "of": {"defect": "Se on Ga's site"}, "method": {"name": "r²SCAN supercell at one k-point, searched from several starting structures in PBEsol, corrected for its size, and set against HSE06's band edges", "program": "VASP 6.6.1, with our DFT code for the band edges and the permittivity, and pydefect 0.10.1 for the correction", "known_error": "This sort of defect wasn't checked systematically, but donors' levels deeper than 0.1 eV were 0.4 eV from measured ones on average, and anion vacancies' 0.6 eV; formation energies were 0.5 eV off for Schottky and Frenkel pairs, nearly all in halides, and a like calculation of neutral oxygen vacancies was 0.8 eV off."}, "notes": ["Charges from +3 to −1 were calculated, in a supercell of 48 atoms whose images lie 10.7 Å apart. There, at one mean-value k-point, away from Γ, VASP relaxed 17 defect structures with PBEsol, and then, with r²SCAN, the best at each charge that the defect held. A relaxation stops, often at its first step in the second functional, once it is predicted to gain under 4 meV more in the first or 8 meV in the second, and that gain is counted. One that runs out of steps may have up to 50 meV left. The size correction (after Kumagai and Oba) uses a static permittivity of 15.5 to 16.4 by axis."], "caution": "Some of these results are doubtful; see the notes after them.", "values": {"host_band_gap_eV": 1.2, "stable_charges": [1, 0, -1], "transition_levels": [{"charges": "+1/0", "above_valence_band_eV": 0.18, "below_conduction_band_eV": 1.02}, {"charges": "0/-1", "above_valence_band_eV": 0.52, "below_conduction_band_eV": 0.67}], "formation_energy_with_fermi_level_at_valence_band_top_eV": {"+3": 3.37, "+2": 2.87, "+1": 2.55, "0": 2.73, "-1": 3.25}, "formation_energy_with_fermi_level_in_mid_gap_eV": 2.65, "growth_for_these_energies": {"favours_the_defect": "most", "chemical_potentials_from_elements_at_0_K_eV": {"Se": -1.36, "Ga": -0.03}, "in_equilibrium_with": ["elemental Ge", "solid GaSe from the Materials Project"]}, "opposite_growth": {"chemical_potentials_from_elements_at_0_K_eV": {"Se": -1.41, "Ga": 0.0}, "in_equilibrium_with": ["elemental Ga", "elemental Ge"], "adds_to_formation_energy_eV": 0.08}, "unpaired_electrons": {"+1": 0, "0": 1, "-1": 0}, "capture_of_a_carrier": {"charge_before": 0, "captures": "electron", "zero_phonon_line_eV": 0.68, "relaxation_energy_eV": 0.18, "mean_phonon_energy_meV": 19, "huang_rhys_factor": 9.6, "classical_barrier_to_nonradiative_capture_eV": 0.34, "emission_peak_if_radiative_eV": 0.49, "emission_width_at_300_K_eV": 0.23}}, "structure": {"cell": {"a": 5.728, "c": 11.579}, "sites": [["Ga", "8d", 0.2283, 0.25, 0.125], ["Ge", "4a", 0, 0, 0], ["Se", "4b", 0, 0, 0.5]], "relaxed_in": "r²SCAN", "starting_structure": "a calculated one from the Alexandria database"}, "ground_state": {"method": "r²SCAN", "program": "our DFT code", "energy_above_hull_meV_per_atom": 0, "magnetic_order": "none"}, "notes_on_the_results": {"notes": ["Aligned by the mean electrostatic potential, HSE06's valence-band top lies 0.15 eV below r²SCAN's, and its conduction-band bottom 0.22 eV above r²SCAN's, whose gap is 0.83 eV with the supercell's settings. Unless it is said below, a deep level stays put while those edges move, so its depth changes by that edge's shift.", "At a charge of +1, it has 2 Ge at 2.52 Å and 2 Se at 2.76 to 2.83 Å, where Ga had 2 Ge at 2.42 Å and 2 Se at 2.56 Å. At a charge of 0, with one unpaired electron and 50% of the atoms' spin on two Se, it has 2 Ge at 2.40 Å, where Ga had 2 Ge at 2.42 Å and 2 Se at 2.56 Å (of which 2 Se are now 2.95 to 3.51 Å away), and lies 1.0 Å off the site. At a charge of −1, it has 2 Ge at 2.37 to 2.40 Å, where Ga had 2 Ge at 2.42 Å and 2 Se at 2.56 Å (of which 2 Se are now 3.07 to 3.39 Å away), and lies 0.8 Å off the site.", "At a charge of 0 the defect can capture an electron from the conduction-band bottom, which frees 0.68 eV. The atoms then move, by 3.2 amu^½ Å in mass-weighted distance, and give 0.18 eV to phonons, so the emission peaks at 0.49 eV. Of that relaxation, 0.04 eV is the correction for the cell's size, mostly for the ions' polarisation beyond it. The motion and its forces are only those within the cell. By the forces that set off that motion, the phonons' mean energy is 19 meV, and so the Huang–Rhys factor is 9.6. That makes the band 0.14 eV wide at half its height in the cold, and 0.23 eV at 300 K. The two states' parabolas cross 0.34 eV up, which is the classical barrier to capture without light. Any error in HSE06's gap passes into these energies. Stiff modes rule the phonons' mean energy, so the Huang–Rhys factor is a lower bound. In our tests in GaN, this method's emission peaks were 0.15 to 0.9 eV too low.", "At a charge of +3 and +2, where it isn't stable, the last carriers may be the band's own, which only so small a cell holds near the defect. Only the nearest neighbours are listed, so longer bonds may be left out.", "The remaining notes are on the crystal's structure and ground state.", "At its size, the gap in r²SCAN is typically 20 to 40% too narrow, by our tests, and can be under half the real one."]}, "run_times": {"this_property": ["Our DFT code, r²SCAN single point (8 atoms, 75 k-points): 15 s on 4 vCPUs (Intel Xeon).", "Our DFT code, HSE06 single point with band energies (8 atoms, 75 k-points, bands at 1 k-point): 26 s on 16 vCPUs (AMD EPYC).", "Our DFT code, r²SCAN single point with band energies (8 atoms, 5×5×5 k-mesh, bands at 4 k-points): 10 s on 4 vCPUs (AMD EPYC).", "Our DFT code, r²SCAN DFPT Γ-point phonons, permittivity and Born charges with their ground state (8 atoms, 147 k-points, further k-points of its own for the field's response): 79 s on 16 vCPUs (AMD EPYC).", "pydefect, finite-size charge corrections, 20 runs: 2 to 3 s each on 4 vCPUs, summing to 50 s.", "Its runs, timed or not, include those on the perfect crystal, and any on an element, but not those behind its hull of competing phases."]}}